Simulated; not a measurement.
{"formula": "Sc5Co2Pt", "space_group": "I4/mcm", "property": "plasma frequency and Fermi velocity", "method": {"name": "r²SCAN", "program": "The DFT code and BoltzTraP2 26.3.1", "known_error": "In our tests on 28 metals, its plasma frequencies missed the measured ones by 13% in the median and were mostly too high, most of all in the magnets Fe and FeSn, at 1.7 and 2.6 times the measured."}, "notes": ["BoltzTraP2 interpolated the bands from 1221 irreducible k-points. The sums over the Fermi surface are at 300 K, without spin–orbit coupling. The plasma frequency is Drude's, unscreened. All electrons are taken to have one mean free path λ, which isn't calculated. Correlations that make electrons heavier are left out.", "These are the figures of the magnetic order that is given, and can change much with that order.", "The remaining notes are on the crystal's structure and ground state.", "r²SCAN puts the magnetic metals Cr, Fe and Co too low in energy beside many of their compounds, so one that has been made can seem unstable, most of all where that element is among its competing phases."], "caution": "The crystal's structure or ground state is in some doubt; see the notes after the results.", "values": {"plasma_frequency_eV": 1.9, "rms_fermi_velocity_1e5_m_per_s": 1.87, "resistivity_times_mean_free_path_1e-16_ohm_m2": 28.2, "lowest_plasma_frequency_eV": 1.6, "highest_plasma_frequency_eV": 2.03, "resistivity_times_mean_free_path_along_best_axis_1e-16_ohm_m2": 25.2, "resistivity_times_mean_free_path_along_worst_axis_1e-16_ohm_m2": 37.0, "spin_polarisation_of_current_percent": -3}, "structure": {"cell": {"a": 6.643, "c": 13.511}, "sites": [["Sc", "4c", 0, 0, 0], ["Sc", "16l", 0.1782, 0.6782, 0.1418], ["Co", "8h", 0.3844, 0.8844, 0], ["Pt", "4a", 0, 0, 0.25]], "relaxed_in": "r²SCAN", "starting_structure": "a calculated one from the Alexandria database"}, "ground_state": {"method": "r²SCAN", "program": "dft", "energy_above_hull_meV_per_atom": 48, "magnetic_order": "ferrimagnetic", "kind_of_order_is_decided_in_this_method": false}, "notes_on_the_results": {"notes": ["The plasma frequency is 2.03 eV in the ab plane and 1.60 along c, with a root mean square of 1.90.", "The resistivity times λ is 25.2 × 10⁻¹⁶ Ω m² in the ab plane and 37.0 along c, with a harmonic mean of 28.2.", "The mean plasma frequency is 1.32 eV for the majority spin and 1.36 eV for the minority spin, which add in squares. In these sums the two spins have 0.44 and 0.30 states per eV and atom, with root-mean-square velocities of 1.69 and 2.12 × 10⁵ m/s. With one relaxation time, the current's spin polarisation is 3%, in favour of the minority spin.", "The remaining notes are on the crystal's structure and ground state.", "The magnetic order is undecided, since the lowest states are too close to rank with confidence. DFT often gives a metal weak moments that the real one lacks, so this one's may not be real."]}, "run_times": {"this_property": ["r²SCAN single point with band energies, 12 runs (16 atoms, 288 k-points, spin-polarised): from 39 s (bands at 30 k-points) to 2.1 min (bands at 320 k-points) on 16 vCPUs (AMD EPYC), summing to 16 min.", "BoltzTraP2, band interpolation and Boltzmann transport, 5 runs (16 atoms): from 4 s (20 bands, 84 irreducible k-points) to 16 s (21 bands, 1,221 irreducible k-points) on 4 vCPUs (Intel Xeon), summing to 37 s.", "Together these used 4.4 vCPU-hours."]}}